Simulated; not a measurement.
{"formula": "CoAl4B2O10", "space_group": "P2_1/c", "property": "magnetic ground state among collinear orders", "method": {"name": "r²SCAN+U (U = 2.3 eV on Co)", "program": "dft", "known_error": "On oxides and halides with a U in our tests, it told rightly whether a magnet has a net moment or is an antiferromagnet in 158 of 184, missed measured ordered moments by 0.3 μB on average, and gave an order to 10 of 11 that really have none."}, "notes": ["The moments are spins alone, and a site's is that within a sphere whose radius is about 0.4 of its atom's shortest bond.", "A label such as O1 counts that element's sites, in the structure's order.", "The measured crystal that matches it was made under high pressure, and may be only metastable at normal pressure.", "In our tests on oxides, the gap in r²SCAN with a U missed measured ones by 0.5 eV on average, and was about as often too wide as too narrow."], "caution": "Some of these results are doubtful; see the notes after them.", "values": {"magnetic_order": "ferromagnetic", "kind_of_order_is_decided_in_this_method": false, "net_moment_μB_per_formula_unit": 3.0, "magnetisation_T": 0.25, "site_moments_μB": {"Co": 2.56, "O1": 0.03, "O2": 0.04, "O3": 0.03}, "list_of_orders": [{"order": "spins opposed in all of the Co–Co pairs at 4.36 Å, half at 5.24 Å and all at 7.20 Å", "energy_meV_per_magnetic_atom": -0.1}, {"order": "spins opposed in none of the Co–Co pairs at 4.36 Å, none at 5.24 Å and all at 7.20 Å", "energy_meV_per_magnetic_atom": 0.0}, {"order": "spins opposed in all of the Co–Co pairs at 4.36 Å, half at 5.24 Å and none at 7.20 Å", "energy_meV_per_magnetic_atom": 0.0}, {"order": "parallel spins", "energy_meV_per_magnetic_atom": 0}]}, "structure": {"cell": {"a": 7.196, "b": 4.361, "c": 9.524, "beta": 108.32}, "sites": [["Co", "2a", 0, 0, 0], ["Al", "4e", 0.2036, 0.0205, 0.3319], ["Al", "4e", 0.425, 0.0048, 0.1087], ["B", "4e", 0.2093, 0.5705, 0.1492], ["O", "4e", 0.0412, 0.7078, 0.1852], ["O", "4e", 0.2127, 0.6986, 0.0046], ["O", "4e", 0.2192, 0.241, 0.156], ["O", "4e", 0.3799, 0.7424, 0.2575], ["O", "4e", 0.3868, 0.215, 0.9386]], "relaxed_in": "r²SCAN+U (U = 2.3 eV on Co)", "starting_structure": "a measured one from the Crystallography Open Database"}, "ground_state": {"method": "r²SCAN+U", "program": "dft", "energy_above_hull_meV_per_atom": 13}, "notes_on_the_results": {"notes": ["By their coarse meshes of k-points, the list's energies can be several meV off.", "The lowest orders that were compared lie within 1 meV per magnetic atom of each other, so in this method the crystal would order only below about 10 K, if at all, unless other pairs of spins couple more strongly.", "The magnetic order is undecided, since the lowest states are too close to rank with confidence. One of them has opposed spins and no net moment, and the values are for another.", "No state is clearly lower than this one, of those found from nine collinear starts. The list's distances and energies, per Co, are from rougher runs with fewer k-points, on the structure relaxed from parallel spins. With the full k-points, and relaxed only where that promised a gain, the best other state lies 0.1 meV per Co lower. That is so slight that parallel spins are shown by convention. The gap depends on the order: in r²SCAN+U and on the same k-points, another state, with opposed spins and no net moment, has a gap that is 0.09 eV wider. The list leaves out further states, from +0.1 up.", "The electrons with a U may settle in several states, and this is the lowest that a search found in this cell."]}}